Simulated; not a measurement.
{"film": "amorphous In–Ga–Zn oxide (In:Ga:Zn = 1:3:6)", "defect": "an oxygen vacancy", "method": "Plane-wave PAW DFT in VASP 6.6.1, with the potentials In_d, Ga_d_GW, Zn, O and H, at 450 eV, in a periodic amorphous cell of about 72 metal atoms, made self-consistent at the one k-point (¼, ¼, ¼). Each run begins with a rough one in PBEsol, which in a charged cell gives a BRMIX warning, as it starts from neutral atoms. Every run is a single point at a structure that r²SCAN relaxed in our DFT code, in a cell that a learned potential had quenched. A defect's structure is a minimum from a search about one site. It needn't be the lowest there, nor its charge the stable one. The cell has one defect for about 100 O, and a uniform background cancels any charge. Its O are matched to the perfect film's by the least movement, which also names any vacant site, and a distance from the defect is from the nearest of that site and its H. r²SCAN and LAK are meta-GGAs, and HSE06 is a screened hybrid. A hyperfine coupling, as ESR or ENDOR sees it, is between the cell's one unpaired electron and a nucleus, with the atoms at rest, scalar relativity and no spin–orbit coupling. It has an isotropic (Fermi contact) part and a dipolar one, and its principal values include both. The core's polarisation is included for O, and left out for the metals. The nuclear g-factors are 5.586 for ¹H, −0.758 for ¹⁷O, 1.231 for ¹¹⁵In, 1.344 for ⁶⁹Ga and 0.350 for ⁶⁷Zn, from PySCF's table. An atom's spin is that within its own sphere, so the atoms' spins add up to less than one, and H's small sphere holds only about 37% of a neutral H atom's. The spread is the share of the atoms over which the spin lies, by the participation ratio of their spins' sizes. The pattern's standard deviation is that in field of all the ESR lines together, resolved splittings included, from the couplings of all the cell's In, Ga and H, taken as those isotopes, over all directions, at a g of 2 and in a much greater field. It isn't one line's width, and where one nucleus gives most of it, ESR may see separate lines. In, Ga and Zn count as bonded to O within 2.65, 2.35 and 2.5 Å, and to H within 2.45, 2.2 and 2.25, and H to O within 1.3.", "film's_making": "The film is modelled by 8 cubic, periodic and stoichiometric cells of 154 atoms, with no surface and no hydrogen of their own. A learned potential cooled each from a melt, at 10 K/ps from 1,900 to 700 K, at no pressure. r²SCAN relaxed the cells to zero pressure, though a cube keeps a shear stress of about 1 GPa, and aged them: it put a vacancy (neutral, and +2) or a proton at each O, or a hydride beside each metal atom, relaxed, undid that and relaxed again, and kept any form that was over 0.04 eV lower with no O–O or metal–metal bond. A wider search can still find lower ones. A sputtered or ALD film isn't made so, and its structure may differ.", "known_errors": "Such a form is almost never the stable one, and many sites have none. Of about 2,100, 99% lay over the mean of the two neighbouring charges in HSE06, and a neutral H atom by 1.7 to 3.2 eV. In eight small radicals in r²SCAN, each element's largest principal values were on average within 3% of those of PySCF with all electrons. In another, whose spin lies in a p orbital of O, r²SCAN's isotropic part there was 50% too large, and HSE06's 4%. At a Zn with spin in its d shell, the core's term that is left out can exceed the isotropic coupling. In six defects' cells in r²SCAN, four k-points moved the largest isotropic coupling by at most 3%, though in three the gap closed, so a larger cell, which wasn't tried, might not hold the electron so. LAK's and HSE06's values are at r²SCAN's structure, and would differ at their own. No second code has repeated a film.", "lab_check": "Against the largest principal values at ten nuclei, of interstitial Zn in ZnSe, H in CaF₂, muonium in MgO and the radicals ZnH, GaO and InO, HSE06's median miss was 5%, with eight within 30%, which passes our bars of 15% and three quarters. r²SCAN's was 5%, and LAK's 6%. But the only Ga and In among them, in GaO and InO, were 46 and 68% too small in HSE06, 30 and 44% in r²SCAN, and 10 and 12% in LAK. We found no measured coupling of a vacancy, or in a film.", "series": "Hyperfine couplings: oxygen vacancies in amorphous In–Ga–Zn oxide (In:Ga:Zn = 1:3:6)", "cell": {"name": "cell 1, site 99", "atoms_with_no_defect": "In7 Ga21 Zn42 O84", "side_Å": 12.53, "film's_density_g/cm³": 5.44}, "charge": "+1", "metals_about_the_vacant_site_in_the_perfect_film": "Zn4", "atoms_within_4_Å_of_the_defect_or_described_below,_by_their_numbers_in_this_cell,_xyz_in_Å": "the vacant site: 0.00 0.00 0.00; Zn 55: 0.08 1.12 -1.52; Zn 43: 1.31 0.38 1.41; Zn 40: -2.23 -0.69 0.21; Zn 52: 1.33 -2.05 -0.41; Zn 65: -1.04 2.09 1.17; O 96: 2.61 -0.57 0.00; O 149: -0.29 1.05 2.72; O 116: -2.63 1.04 0.84; O 128: -1.39 2.28 -1.32; O 101: -2.01 -1.94 -1.21; O 119: 1.95 1.22 -2.05; O 112: 1.53 -1.32 2.37; O 80: -1.92 -1.53 1.93; O 130: 0.94 -2.15 -2.30; O 126: 0.05 -3.27 0.44; O 70: -0.19 0.18 -3.31; Zn 62: -1.01 -1.52 -2.80; In 0: -0.08 -2.66 2.44; O 77: 2.10 1.99 2.15; Zn 45: 3.60 0.81 -0.99; Zn 30: -3.25 1.78 -0.92; Zn 60: 1.70 -0.64 -3.38; O 91: -0.35 3.81 1.04; In 1: -1.84 -0.13 3.54; In 3: -0.52 1.47 -4.89; In 5: 1.27 1.84 4.14", "about_this_form": ["In r²SCAN this form's highest filled level lies over the conduction edge or within 0.6 eV of it, so in a larger cell the band may take its electrons."], "electrons": "one more than O²⁻, OH⁻, H⁻ and H₂ need", "spin's_spread": {"r²SCAN": 0.109, "LAK": 0.102, "HSE06": 0.086}, "atom_with_the_most_spin_in_its_sphere": {"r²SCAN": "Zn 55", "LAK": "Zn 55", "HSE06": "Zn 55"}, "nuclei,_which_are_any_H_and_the_atoms_with_the_most_spin_or_contact_density": [{"nucleus": "⁶⁷Zn of atom 55", "neighbours": "O at 1.88, 1.94 and 2.04 Å; nearest metal Ga at 3.00 Å", "from_the_defect_Å": 1.89, "in_the_perfect_film": "O at 1.90, 1.95, 1.98 and 2.04 Å; nearest metal Ga at 2.99 Å", "moved_from_there_Å": 0.07, "spin_in_s,_p_and_d": {"r²SCAN": "0.038 0.037 0.013", "LAK": "0.038 0.038 0.014", "HSE06": "0.042 0.039 0.012"}, "isotropic_coupling_MHz": {"r²SCAN": 175, "LAK": 167, "HSE06": 182}, "principal_values_MHz": {"r²SCAN": [166, 172, 188], "LAK": [157, 163, 181], "HSE06": [173, 178, 196]}}, {"nucleus": "⁶⁷Zn of atom 43", "neighbours": "O at 1.95, 1.96, 2.14 and 2.18 Å; nearest metal Zn at 2.91 Å", "from_the_defect_Å": 1.96, "in_the_perfect_film": "O at 1.93, 1.96, 1.96, 2.23 and 2.39 Å; nearest metal Zn at 2.81 Å", "moved_from_there_Å": 0.08, "spin_in_s,_p_and_d": {"r²SCAN": "0.028 0.025 0.006", "LAK": "0.027 0.025 0.007", "HSE06": "0.030 0.026 0.006"}, "isotropic_coupling_MHz": {"r²SCAN": 128, "LAK": 120, "HSE06": 133}, "principal_values_MHz": {"r²SCAN": [122, 124, 138], "LAK": [113, 115, 131], "HSE06": [126, 128, 143]}}, {"nucleus": "¹⁷O of atom 128", "neighbours_(and_how_many_O_each_metal_has)": "Zn at 1.86 Å (3 O), Zn at 1.88 Å (3 O), Zn at 1.97 Å (4 O)", "from_the_defect_Å": 2.98, "in_the_perfect_film": "Zn at 1.83 Å (3 O), Zn at 1.90 Å (4 O), Zn at 1.96 Å (4 O)", "moved_from_there_Å": 0.07, "spin_in_s,_p_and_d": {"r²SCAN": "0.006 0.031 0.000", "LAK": "0.006 0.033 0.000", "HSE06": "0.007 0.030 0.000"}, "isotropic_coupling_MHz": {"r²SCAN": -59.5, "LAK": -59.7, "HSE06": -62.7}, "principal_values_MHz": {"r²SCAN": [-53.3, -53.8, -71.3], "LAK": [-53.5, -54.1, -71.5], "HSE06": [-56.4, -56.8, -75.0]}}, {"nucleus": "¹⁷O of atom 96", "neighbours_(and_how_many_O_each_metal_has)": "Ga at 1.89 Å (4 O), Zn at 1.96 Å (4 O), Zn at 2.00 Å (4 O), Zn at 2.14 Å (4 O)", "from_the_defect_Å": 2.67, "in_the_perfect_film": "Ga at 1.84 Å (4 O), Zn at 1.93 Å (4 O), Zn at 1.97 Å (4 O), Zn at 2.39 Å (5 O)", "moved_from_there_Å": 0.2, "spin_in_s,_p_and_d": {"r²SCAN": "0.006 0.027 0.000", "LAK": "0.006 0.030 0.000", "HSE06": "0.007 0.026 0.000"}, "isotropic_coupling_MHz": {"r²SCAN": -59.3, "LAK": -59.4, "HSE06": -61.9}, "principal_values_MHz": {"r²SCAN": [-53.8, -53.9, -70.0], "LAK": [-53.8, -54.1, -70.2], "HSE06": [-56.1, -56.6, -73.1]}}, {"nucleus": "¹¹⁵In of atom 3", "neighbours": "O at 2.03, 2.06, 2.09 and 2.14 Å; nearest metal Zn at 3.19 Å", "from_the_defect_Å": 5.13, "in_the_perfect_film": "O at 2.02, 2.04, 2.09 and 2.13 Å; nearest metal Zn at 3.21 Å", "moved_from_there_Å": 0.05, "spin_in_s,_p_and_d": {"r²SCAN": "0.006 0.001 0.000", "LAK": "0.005 0.001 0.000", "HSE06": "0.005 0.001 0.000"}, "isotropic_coupling_MHz": {"r²SCAN": 193, "LAK": 147, "HSE06": 155}, "principal_values_MHz": {"r²SCAN": [192, 193, 195], "LAK": [146, 147, 149], "HSE06": [153, 155, 157]}}, {"nucleus": "¹¹⁵In of atom 5", "neighbours": "O at 2.17, 2.17, 2.18, 2.19, 2.25 and 2.25 Å; nearest metal Zn at 2.98 Å", "from_the_defect_Å": 4.71, "in_the_perfect_film": "O at 2.17, 2.17, 2.19, 2.21, 2.21 and 2.24 Å; nearest metal Zn at 2.97 Å", "moved_from_there_Å": 0.03, "spin_in_s,_p_and_d": {"r²SCAN": "0.004 0.000 0.000", "LAK": "0.004 0.000 0.000", "HSE06": "0.004 0.000 0.000"}, "isotropic_coupling_MHz": {"r²SCAN": 130, "LAK": 101, "HSE06": 113}, "principal_values_MHz": {"r²SCAN": [129, 129, 131], "LAK": [100, 101, 102], "HSE06": [112, 112, 114]}}], "ESR_pattern's_standard_deviation_mT": {"whole": {"r²SCAN": 26.9, "LAK": 20.6, "HSE06": 22.1}, "without_the_nucleus_that_adds_most": {"r²SCAN": 18.3, "LAK": 14.0, "HSE06": 15.4}}, "run_times": ["r²SCAN single point with spin, and hyperfine couplings, in VASP (153 atoms): 1,370 s on 16 vCPUs (Intel Xeon).", "LAK single point with spin, and hyperfine couplings, in VASP (153 atoms): 1,289 s on 16 vCPUs (Intel Xeon).", "HSE06 single point with spin, and hyperfine couplings, in VASP (153 atoms): 3,159 s on 32 vCPUs (AMD EPYC)."]}